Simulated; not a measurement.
{"formula": "MgPd14Au", "space_group": "Amm2", "property": "electric field gradients and quadrupole couplings", "method": {"name": "r²SCAN", "program": "our DFT code", "known_error": "These runs use our DFT code's usual PAW data, as the ground state did."}, "notes": ["The gradients are for atoms at rest. Vzz is the tensor's principal value of largest size. A coupling is the size of eQVzz/h, for the isotope's tabulated quadrupole moment Q (Stone, IAEA, INDC(NDS)-0833, 2021). A site's number counts its element's sites in the structure's order.", "Spin–orbit coupling is left out, which can move the gradients at and beside Au. In our tests it moved some heavy elements' by next to nothing, and Bi's in Bi₂Se₃ by over half.", "The gradients are those of the magnetic state, whose order, uneven filling of the orbitals or slight distortion can give a site a gradient or an asymmetry that the structure's symmetry forbids. Where it makes a site's atoms differ, the largest is given. An NQR line leaves out the hyperfine field of that order, which would split it."], "caution": "Some of these results are doubtful; see the notes after them.", "structure": {"cell": {"a": 9.137, "b": 5.538, "c": 9.592}, "sites": [["Mg", "2a", 0, 0, 0], ["Pd", "2b", 0.5, 0, 0.1678], ["Pd", "2b", 0.5, 0, 0.6676], ["Pd", "4c", 0.2494, 0, 0.8341], ["Pd", "4c", 0.251, 0, 0.333], ["Pd", "4d", 0, 0.2494, 0.2497], ["Pd", "4e", 0.5, 0.2497, 0.9175], ["Pd", "8f", 0.2507, 0.2485, 0.0838], ["Au", "2a", 0, 0, 0.4995]], "relaxed_in": "r²SCAN", "starting_structure": "a calculated one from the Alexandria database"}, "values": {"sites": {"Mg": {"Vzz_1e21_V_per_m2": -0.24, "asymmetry": 0.78, "isotope": "25Mg", "quadrupole_coupling_size_MHz": 1.18, "highest_NQR_line_MHz": 0.323}, "Pd1": {"Vzz_1e21_V_per_m2": -0.87, "asymmetry": 0.19, "isotope": "105Pd", "quadrupole_coupling_size_MHz": 13.9, "highest_NQR_line_MHz": 4.13}, "Pd2": {"Vzz_1e21_V_per_m2": -0.62, "asymmetry": 0.6, "isotope": "105Pd", "quadrupole_coupling_size_MHz": 9.88, "highest_NQR_line_MHz": 2.8}, "Pd3": {"Vzz_1e21_V_per_m2": -1.12, "asymmetry": 0.56, "isotope": "105Pd", "quadrupole_coupling_size_MHz": 17.9, "highest_NQR_line_MHz": 5.09}, "Pd4": {"Vzz_1e21_V_per_m2": -2.23, "asymmetry": 0.41, "isotope": "105Pd", "quadrupole_coupling_size_MHz": 35.6, "highest_NQR_line_MHz": 10.3}, "Pd5": {"Vzz_1e21_V_per_m2": 3.11, "asymmetry": 0.92, "isotope": "105Pd", "quadrupole_coupling_size_MHz": 49.6, "highest_NQR_line_MHz": 13.3}, "Pd6": {"Vzz_1e21_V_per_m2": -0.65, "asymmetry": 0.93, "isotope": "105Pd", "quadrupole_coupling_size_MHz": 10.4, "highest_NQR_line_MHz": 2.79}, "Pd7": {"Vzz_1e21_V_per_m2": -1.71, "asymmetry": 0.75, "isotope": "105Pd", "quadrupole_coupling_size_MHz": 27.3, "highest_NQR_line_MHz": 7.52}, "Au": {"Vzz_1e21_V_per_m2": 12.5, "asymmetry": 0.24, "Vzz_axis": "along b (towards a neighbouring Mg)", "isotope": "197Au", "quadrupole_coupling_size_MHz": 166, "highest_NQR_line_MHz": 83.6}}}, "ground_state": {"method": "r²SCAN", "program": "our DFT code", "energy_above_hull_meV_per_atom": 19, "magnetic_order": "ferromagnetic", "kind_of_order_is_decided_in_this_method": false}, "notes_on_the_results": {"notes": ["By Löwdin's projections in our DFT code, Au's d orbitals hold 9.73 electrons, and dxy + dx²−y² − (dxz + dyz)/2 − dz² is −0.02, with z along the axis of Vzz. These counts move charge from anions to cations, so they compare only between sites with like neighbours, and to about 0.03 electron. A positive imbalance makes Vzz more positive, but uneven p orbitals, which aren't counted, often outweigh it.", "The gradient at Pd1, Pd2, Pd3, Pd4, Pd5, Pd6 and Pd7 is what is left of large parts that cancel. In our repeats of gradients over 0.3 × 10²¹ V/m² that passed our other checks, our DFT code's and VASP's sizes differed by over a quarter at 3 of 36 sites of Pd.", "The gradient at Au is less sure than the known error says. Those of linear gold(I) were 11 to 38% too small, and those of square-planar gold(III) up to 1.9 mm/s off, most of all where the measured one is near zero.", "At Mg, Pd1, Pd2, Pd3, Pd4, Pd5, Pd6 and Pd7, a coarser mesh of k-points may change the gradient by up to a quarter, or by 0.04 × 10²¹ V/m² where it is small.", "Where the asymmetry is near 1, Vzz's sign and axis say little.", "The remaining notes are on the crystal's structure and ground state.", "The magnetic order is undecided, since the lowest states are too close to rank with confidence. DFT often gives a metal weak moments that the real one lacks, so this one's may not be real."]}, "run_times": {"this_property": ["Our DFT code, r²SCAN single point with electric field gradients (16 atoms, 768 k-points, spin-polarised): 4.5 min on 16 vCPUs (Intel Xeon).", "Our DFT code, r²SCAN single point with electric field gradients on a coarser k-mesh as a check (16 atoms, 384 k-points, spin-polarised): 2.7 min on 16 vCPUs (Intel Xeon).", "Our DFT code, r²SCAN single point (16 atoms, 960 k-points, spin-polarised): 7.3 min on 16 vCPUs (Intel Xeon).", "Together these used 3.9 vCPU-hours."]}}